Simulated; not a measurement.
{"formula": "Sc2Fe2Ga", "space_group": "Immm", "property": "Bader charges", "method": {"name": "r²SCAN, with Bader's analysis of the density", "program": "our DFT code", "known_error": "In our tests on over 100 crystals, our DFT code's and VASP's mean charges of an element differed by 0.01 e in the median, and by about 0.3 e at most, in perchlorates, where our DFT code's match a calculation with all the electrons."}, "notes": ["A Bader charge is not an oxidation state: in a salt it's usually smaller, and in an alloy it also counts how the atoms share the space.", "Our own script averages the atoms' charges, and gives any maximum of the density on a bond between two like atoms of a non-metal or metalloid to those atoms.", "Electrons between the atoms, as in an electride, count as an atom's unless the density has a maximum there.", "The remaining notes are on the crystal's structure and ground state.", "r²SCAN puts the magnetic metals Cr, Fe and Co too low in energy beside many of their compounds, so one that has been made can seem unstable, most of all where that element is among its competing phases.", "r²SCAN can give a metal moments that are too large, or that the real one lacks, and can choose the wrong order."], "values": {"mean_charges_e": {"Sc": 1.44, "Fe": -1.05, "Ga": -0.79}, "mean_basin_volumes_Å3": {"Sc": 11.9, "Fe": 19.8, "Ga": 20.2}}, "structure": {"cell": {"a": 4.157, "b": 5.084, "c": 7.907}, "sites": [["Sc", "4i", 0, 0, 0.3059], ["Fe", "4g", 0, 0.2662, 0], ["Ga", "2b", 0, 0.5, 0.5]], "relaxed_in": "r²SCAN", "starting_structure": "a calculated one from the Alexandria database"}, "ground_state": {"method": "r²SCAN", "program": "our DFT code", "energy_above_hull_meV_per_atom": 180, "magnetic_order": "antiferromagnetic"}, "run_times": {"this_property": ["Our DFT code, r²SCAN single point with Bader charges (10 atoms, 540 k-points, spin-polarised): 28 s on 16 vCPUs (AMD EPYC)."]}}